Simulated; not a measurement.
{"formula": "BiCuO3", "space_group": "P2_1/c", "property": "lattice thermal conductivity", "of": {"temperature_K": 300}, "method": {"name": "the phonons' Boltzmann equation with three-phonon, four-phonon and isotope scattering, and wave-like tunnelling between branches, on forces from r²SCAN", "program": "The DFT code, phono3py 4.13 and FourPhonon 1.3, with our own scripts for the force constants", "known_error": "In our test of r²SCAN near 300 K on 44 crystals that are bonded in three dimensions, it lay typically 13% above single crystals' measured values and 50% above polycrystals', and one in ten was off by a factor of 2."}, "notes": ["The crystal is taken as perfectly ordered, and any mixing of its elements on one kind of site, as in a solid solution, would usually lower the conductivity, and greatly if their masses differ widely.", "The conductivity is a mean over directions, for the perfect lattice as it is at 0 K, whether or not that survives to this temperature.", "The force constants were fitted to the forces in 70 randomly displaced supercells, with Born charges found by perturbation theory with r²SCAN.", "The strongest bonds set the cubic forces' share, which says little of a loosely held atom.", "The carriers' medians are weighted by the heat that each mode carries, and that of the free path needn't be the product of the other two. These medians follow whichever modes still carry the heat, so more scattering can raise them.", "The carriers' speed along a direction is only its part that way, and the figures that name no direction are of the mean.", "Branches are counted from the lowest at each wavevector.", "The phonons' mesh has 315 wavevectors, and a listed mode's share of the heat is that of all its equivalent wavevectors together. The modes nearest Γ also stand for the longer waves that the mesh misses, so their shares, and those of the lowest frequencies, depend on the mesh.", "Tunnelling between branches is in the conductivity, and is left out of the shares of the heat and of the medians.", "Wavevectors q are in the reciprocal axes of the conventional cell.", "The vibrations are calculated without spin–orbit coupling, which can shift them with such heavy atoms.", "The remaining notes are on the crystal's structure and ground state.", "r²SCAN binds monovalent Cu in oxides too weakly against divalent Cu and the metal, by about 0.1 eV for each Cu atom in our test against measurement. So it makes Cu₂O unstable against CuO and Cu, though the real one is stable.", "r²SCAN puts Cu's and Ag's filled d levels too high, so such a compound's gap is typically 0.8 to 1.5 eV too narrow, and can close."], "structure": {"cell": {"a": 6.243, "b": 5.168, "c": 8.63, "beta": 102.12}, "sites": [["Bi", "4e", 0.1897, 0.2059, 0.1538], ["Cu", "4e", 0.4043, 0.7162, 0.0534], ["O", "4e", 0.13, 0.6886, 0.5639], ["O", "4e", 0.3147, 0.0999, 0.4556], ["O", "4e", 0.4975, 0.0002, 0.8292]], "relaxed_in": "r²SCAN", "starting_structure": "a calculated one from the Alexandria database"}, "values": {"conductivity_W_per_m_K": 3.2, "conductivity_by_axis_W_per_m_K": {"a": 3.3, "b": 4.4, "c": 1.9}, "principal_conductivities_W_per_m_K": [1.9, 3.4, 4.4], "isotopically_pure_conductivity_W_per_m_K": 3.2, "conductivity_in_100_nm_grains_W_per_m_K": 2.3, "conductivity_by_axis_within_one_100_nm_grain_W_per_m_K": {"a": 2.4, "b": 3.2, "c": 1.2}, "frequency_below_which_heat_is_carried_in_100_nm_grains_cm-1": {"50%": 49, "90%": 216}, "percent_of_heat_by_the_lowest_three_branches_in_100_nm_grains": 52, "lattice_thermal_diffusivity_mm2_per_s": 1.3, "isochoric_heat_capacity_MJ_per_m3_K": 2.41, "heat_carriers": {"median_free_path_nm": 27, "median_speed_km_per_s": 1.7, "median_lifetime_ps": 15, "percent_of_heat_capacity_that_carries_half_the_heat": 1.0}, "heat_carriers_along_the_best_direction": {"median_speed_km_per_s": 1.4, "median_lifetime_ps": 13, "percent_of_heat_capacity_that_carries_half_the_heat": 0.83}, "heat_carriers_along_the_worst_direction": {"median_speed_km_per_s": 1.2, "median_lifetime_ps": 24, "percent_of_heat_capacity_that_carries_half_the_heat": 0.28}, "frequency_below_which_heat_is_carried_cm-1": {"50%": 38, "90%": 161}, "percent_of_heat_by_frequency_cm-1": {"0 to 50": 64, "50 to 100": 22, "100 to 150": 4, "150 to 200": 3, "200 to 250": 2, "250 to 300": 2, "over 300": 4}, "percent_of_heat_by_branch": {"1": 21, "2": 23, "3": 20, "4": 6, "5": 7, "6": 3, "7 to 60": 20}, "modes_that_carry_the_most_heat": [{"branch": 3, "at": "q = (0, 1/9, 0)", "equivalent_wavevectors": 2, "frequency_cm-1": 26, "speed_km_per_s": 3.5, "lifetime_ps": 77, "percent_of_heat": 5.1}, {"branch": 2, "at": "q = (1/7, 0, 0)", "equivalent_wavevectors": 2, "frequency_cm-1": 17, "speed_km_per_s": 2.2, "lifetime_ps": 82, "percent_of_heat": 2.5}, {"branch": 2, "at": "q = (0, 1/9, 0)", "equivalent_wavevectors": 2, "frequency_cm-1": 17, "speed_km_per_s": 2.4, "lifetime_ps": 73, "percent_of_heat": 2.3}, {"branch": 2, "at": "q = (1/7, 0, −1/5)", "equivalent_wavevectors": 2, "frequency_cm-1": 23, "speed_km_per_s": 2.3, "lifetime_ps": 68, "percent_of_heat": 2.1}, {"branch": 1, "at": "q = (1/7, 1/9, 0)", "equivalent_wavevectors": 4, "frequency_cm-1": 19, "speed_km_per_s": 1.7, "lifetime_ps": 71, "percent_of_heat": 2.1}, {"branch": 3, "at": "q = (0, 1/9, 1/5)", "equivalent_wavevectors": 4, "frequency_cm-1": 34, "speed_km_per_s": 2.8, "lifetime_ps": 24, "percent_of_heat": 1.9}, {"branch": 3, "at": "q = (1/7, 0, 0)", "equivalent_wavevectors": 2, "frequency_cm-1": 27, "speed_km_per_s": 3.5, "lifetime_ps": 26, "percent_of_heat": 1.9}, {"branch": 3, "at": "q = (0, 0, 1/5)", "equivalent_wavevectors": 2, "frequency_cm-1": 27, "speed_km_per_s": 3.5, "lifetime_ps": 24, "percent_of_heat": 1.9}], "heat_capacity_weighted_anharmonic_linewidth_percent_of_frequency": 1.9, "cubic_forces_at_classical_thermal_displacements_percent_of_harmonic": 15, "four_phonon_percent_of_heat_carrying_phonons_scattering": 8, "tunnelling_percent_of_conductivity": 7}, "ground_state": {"method": "r²SCAN", "program": "dft", "energy_above_hull_meV_per_atom": 52, "magnetic_order": "none"}, "notes_on_the_results": {"notes": ["The direction of the lowest principal value lies 3° from c.", "The conductivity would be 8% higher without four-phonon scattering, and unchanged in the relaxation-time approximation.", "Our own correction for the longest sound waves, which phono3py's mesh samples poorly, gives 14% of the conductivity.", "The grains' walls are taken to scatter every phonon. The conductivity in grains includes 0.24 W/(m K) of tunnelling, which was calculated again with the walls' scattering added to the modes' widths. The values by axis within one grain include tunnelling.", "Tunnelling isn't calculated again for the mean values without four-phonon scattering and with one isotope of each element, but is held at 0.24 W/(m K).", "By the fitted force constants, the lowest optical mode at Γ is 42 cm⁻¹, moving the atoms mostly along b, with 69% of its kinetic energy on Bi, 20% on Cu and 11% on O; and the lowest mode of the waves that double the cell, at q = (0, 0, 1/2), is 31 cm⁻¹, with 66% of its kinetic energy on Bi, 20% on Cu and 13% on O. Under 40 cm⁻¹ the fit can be off by tens of cm⁻¹, and can hide a weak instability. A mode can be low because its atoms are heavy, so these shares needn't show which atom is held most loosely.", "A separate calculation of its harmonic spectrum, by frozen waves, found no imaginary mode at its own wavevectors."]}, "run_times": {"this_property": ["Drawing of randomly displaced supercells: 2 s on 4 vCPUs (Intel Xeon).", "r²SCAN single point, 74 runs: from 7 s (60 atoms, 2×2×2 k-mesh) to 79 s (100 atoms, 8 k-points) on 16 vCPUs, summing to 30 min.", "r²SCAN DFPT permittivity and Born charges with their ground state (20 atoms, 80 k-points, further k-points of its own for the field's response): 27 s on 16 vCPUs (AMD EPYC).", "phono3py and FourPhonon, phonon Boltzmann transport with three-phonon scattering and randomly sampled four-phonon processes, after a fit of force constants to given forces (20 atoms, 315 three-phonon q-points): 6.0 min on 16 vCPUs (AMD EPYC).", "Together these used 9.8 vCPU-hours."]}}